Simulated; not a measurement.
{"formula": "AcRuO4Cl", "space_group": "C2/m", "property": "relaxed structure and formation energy", "method": {"name": "r²SCAN", "program": "dft", "known_error": "On oxides and halides in our tests, it missed measured formation enthalpies by 0.07 eV per atom and volumes by 1% on average."}, "notes": ["A learned potential took the relaxation's first steps, and DFT finished it. No distortion of lower symmetry was looked for, except any that an order of spins or orbitals brings, so the crystal may be unstable against one.", "The values with spin–orbit coupling rest on a further run, with no atom moved and the spins started along c. All the others leave it out.", "The hull is built from a list of measured and predicted phases of these elements, in the same method. Most of those were relaxed by a learned potential and then loosely by DFT, which in a few left the potential's cell as it was.", "In our tests the cohesive energies of 22 transition metals missed by 0.4 eV per atom on average, and a compound carries its elements' errors in proportion.", "A label such as O1 counts that element's sites, in the structure's order.", "The formation energy is relative to fcc Ac, hcp Ru, Cl₂ molecules and O₂ molecules.", "Our list of phases has no other structure of this formula, so none was compared.", "Actinium has no stable isotope, so this crystal is radioactive.", "Its gap is called direct or indirect in the zone of the magnetic cell, which is twice as large as the crystal's primitive cell and folds its bands.", "The magnetic orders were compared without spin–orbit coupling, which is strong on Ru, and can change which is lowest.", "r²SCAN can choose the wrong magnetic order, or give one to a crystal that really has none."], "caution": "Some of these results are doubtful; see the notes after them.", "structure": {"cell": {"a": 10.782, "b": 7.66, "c": 7.194, "beta": 103.85}, "sites": [["Ac", "4i", 0.2227, 0, 0.125], ["Ru", "4i", 0.3659, 0, 0.7302], ["Cl", "4i", 0.022, 0, 0.7629], ["O", "4i", 0.2835, 0, 0.4913], ["O", "4i", 0.4696, 0, 0.2383], ["O", "8j", 0.1857, 0.3276, 0.1349]], "relaxed_in": "r²SCAN", "before_relaxation": {"source": "a calculated one from the Alexandria database", "space_group": "C2/m", "cell": {"a": 10.879, "b": 7.733, "c": 7.259, "beta": 104.23}, "sites": [["Ac", "4i", 0.222, 0, 0.1215], ["Ru", "4i", 0.3645, 0, 0.729], ["Cl", "4i", 0.0187, 0, 0.7658], ["O", "4i", 0.2843, 0, 0.4865], ["O", "4i", 0.4695, 0, 0.2348], ["O", "8j", 0.1894, 0.3269, 0.137]]}}, "values": {"formation_energy_eV_per_atom": -1.978, "energy_above_hull_meV_per_atom": 49, "cohesive_energy_eV_per_atom": 5.19, "band_gap_eV": 1.06, "gap_is_direct": true, "least_direct_gap_eV": 1.06, "density_g_per_cm3": 4.92, "volume_Å3_per_atom": 20.6, "magnetic_order": "antiferromagnetic", "kind_of_order_is_decided_in_this_method": true, "net_moment_μB_per_formula_unit": 0.0, "formation_energy_with_spin_orbit_eV_per_atom": -1.977, "band_gap_with_spin_orbit_eV": 1.04, "dimensions_of_bonding": 3, "is_polar": false, "nearest_neighbours_Å": {"Ru–O": 1.73, "Ac–O": 2.54, "Ac–Cl": 2.94}, "neighbours": {"Ac": "6 O at 2.54 to 2.66 Å and 2 Cl at 2.94 and 2.96 Å", "Ru": "4 O (1 at 1.73, 1 at 1.74 and 2 at 1.80 Å) [RuO₄ tetrahedron, angles 94 to 113°]", "Cl": "2 Ac at 2.94 and 2.96 Å (106° apart)", "O1": "1 Ru at 1.74 Å and 1 Ac at 2.56 Å", "O2": "1 Ru at 1.73 Å and 1 Ac at 2.59 Å", "O3": "1 Ru at 1.80 Å and 2 Ac at 2.54 and 2.66 Å"}, "shortest_distances_of_other_pairs_Å": {"Ac–Ru": 3.54}, "lowest_mixture_of_other_formulas": [{"formula": "Ac4Ru6O19", "space_group": "I23", "share_of_atoms": 0.691, "formation_energy_eV_per_atom": -2.134, "structure_is_by_analogy": true}, {"formula": "AcCl3", "space_group": "P6_3/m", "share_of_atoms": 0.191, "formation_energy_eV_per_atom": -2.89, "structure_is_from": "the Materials Project"}, {"formula": "O2", "space_group": "C2/m", "share_of_atoms": 0.119, "formation_energy_eV_per_atom": -0.028, "structure_is_from": "the Materials Project"}], "energy_above_that_mixture_meV_per_atom": 49}, "notes_on_the_results": {"notes": ["Through its 2 Cl and 6 O, Ac shares edges with 3 Ac and 1 Ru, and corners with 4 Ru. Through its 4 O, Ru shares an edge with 1 Ac, and corners with 4 Ac.", "Without a U, the gap in r²SCAN of a compound with moments on an open d shell can be several times too narrow."]}, "run_times": {"relaxation_and_ground_state": ["The learned potential PET-MAD, first guess at the structure, which DFT may not use (14 atoms): 19 s on 4 vCPUs (AMD EPYC).", "r²SCAN single point, 7 runs (14 atoms): from 19 s (48 k-points, light settings) to 83 s (50 k-points, spin-polarised, light settings) on 4 vCPUs (Intel Xeon), summing to 7.1 min.", "r²SCAN single point, 13 runs (spin-polarised): from 9 s (28 atoms, 25 k-points, light settings) to 60 s (28 atoms, 24 k-points, light settings) on 16 vCPUs, summing to 5.5 min.", "r²SCAN relaxation (14 atoms, 72 k-points, spin-polarised, 10 steps): 68 s on 16 vCPUs (AMD EPYC).", "r²SCAN single point with band energies, 3 runs (28 atoms, spin-polarised): from 16 s (12 k-points, bands at 15 k-points) to 2.4 min (72 k-points, bands at 69 k-points) on 16 vCPUs, summing to 4.0 min.", "r²SCAN+SOC single point with band energies (28 atoms, 12 k-points, bands at 15 k-points): 7.9 min on 16 vCPUs (Intel Xeon).", "Together these used 5.4 vCPU-hours."]}}